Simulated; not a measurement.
{"material": "amorphous SiO₂/largely crystalline HfO₂ with an oxide layer of 50% Ga and 50% Ta", "family": "dipole layers between amorphous silica and largely crystalline hafnia", "design": {"dopant": "Ta", "codopant": "Ga", "share": 50}, "added_cations_1e14_per_cm2": {"Ga": 3.63, "Ta": 3.63}, "method": "Learned potentials made this structure. NEP89 quenched the two films, and PET-MAD relaxed them, and then, with every mass set to 25 u, melted the middle of the stack at 5000 K, held it at 3200 K for 4.5 ps, cooled it to 1400 K in 9 ps and then to 100 K, and relaxed it. r²SCAN at 500 eV (PAW, Γ point, dipole correction) then relaxed it for up to 12 steps, towards 0.12 eV/Å. Atoms tagged 0 stayed where the potentials put them, and those tagged 2 moved as one body. The undoped stacks' and crystalline oxides' values were calculated beforehand in the DFT code, with the same PAW files. A threshold shift is the vacuum step of a blank, which is the same stack with a layer of HfO₂, less this stack's.", "check_against_measurements": "This method missed its check: for six elements, differences between mean shifts were 0.32 V off, where 0.25 was allowed and predicting no change gives 0.44. That supports a large change's direction, and not its size. The other quantities are unchecked. No measured shift was compared for Ga.", "limits": "There is no silicon channel, gate metal or fixed charge, and the layer was put at the interface by hand. The potentials have no explicit long-range electrostatics. PET-MAD's energies favour large dipoles more than r²SCAN's do, so it probably exaggerates differences between layers. The slab's free faces can set its gap. The melt's height is fixed by an assumed volume for each oxide, which the added thickness mostly repeats.", "note": "This is one small glass. Its step scatters from glass to glass by 0.6 to 1.2 V, depending on the layer, so only the mean of many is a prediction. A state's shares are as the DFT code divides it among the atoms, and another division would give other shares.", "zero_of_the_shifts": "The blank only adds HfO₂ to HfO₂, which should shift nothing, yet its vacuum step lies 0.26 ± 0.05 V from that of the stack with no layer, for an unknown cause. So the zero of these shifts is unsure by about that much, and those from the blank were mostly more negative than the measured ones.", "threshold_shift_of_all_cells_V": {"mean": 0.022, "standard_error": 0.058, "cells": 127, "mean_from_the_stack_with_no_layer": 0.29}, "r2SCAN": {"vacuum_step_hafnia_less_silica_eV": -1.027, "slab_gap_eV": 3.306, "highest_filled_state_shares": {"O": 0.95, "Si": 0.0, "Hf": 0.04, "Ta": 0.0, "Ga": 0.0}, "lowest_empty_state_shares": {"O": 0.34, "Si": 0.0, "Hf": 0.06, "Ta": 0.55, "Ga": 0.03}, "threshold_shift_V": 0.052, "largest_force_left_eV_per_angstrom": 0.139, "dopants": {"Ga": {"effective_coordination_number": 4.04, "oxygen_bond_angstrom": 1.862, "share_of_its_oxygens_on_Si": 0.6, "share_of_its_oxygens_on_Hf": 0.4}, "Ta": {"effective_coordination_number": 5.32, "oxygen_bond_angstrom": 1.966, "share_of_its_oxygens_on_Si": 0.18, "share_of_its_oxygens_on_Hf": 0.64}}, "Si_O_Si_bridges": 40, "oxygens_on_one_Si": 16, "O_O_bonds": 0}, "structure_from_the_learned_potentials": {"cell_angstrom": [10.5, 10.5, 29.0], "elements": "O O O O O O Si O Si Si Si O O O O O Si Si Si O O O O O O Si Si Si O O O Si O O O O Si O O O O Si O O O O Si Si O O Si Si O O Si O O O O O Si Si Si Si O O O Si O O O Si O O Hf O O Hf O Hf O O O Hf O Hf O O O O Hf O Hf Hf Hf Hf O O O O O O Hf O O O Hf O Hf O O O O Hf O O Hf Hf O O O Hf O O Hf O Hf O O O Hf Hf O O O Hf Hf O O O O Hf O O Ta O Ta O O O Ga Ga O Ta Ta O O Ga O O O O O Ga O O O O", "tags": "101110011011010001010010011000100001011110010000100011110011111001010101211122122221221112212111211211222111121122221212211221122111221221112221111111111111111111111111", "positions_angstrom": [[7.983, 2.757, 9.6], [5.072, 6.774, 6.404], [7.084, 5.38, 9.262], [4.4, 2.762, 14.948], [8.758, 9.738, 11.765], [7.881, 7.636, 6.067], [1.552, 8.604, 6.409], [6.02, 7.473, 10.761], [2.901, 5.593, 9.619], [4.148, 9.952, 6.242], [7.617, 0.343, 11.533], [3.691, 4.692, 12.786], [2.979, 3.093, 6.311], [1.892, 2.775, 12.744], [3.766, 5.393, 8.134], [9.77, 1.144, 8.498], [4.413, 2.364, 6.542], [4.602, 7.513, 11.533], [8.202, 1.289, 8.902], [3.706, 6.553, 10.635], [1.189, 4.68, 7.893], [5.832, 3.13, 6.234], [0.321, 8.461, 12.358], [2.469, 7.542, 7.274], [9.342, 5.638, 5.346], [0.315, 8.494, 14.022], [4.478, 0.04, 11.621], [9.357, 4.074, 5.792], [6.7, 7.83, 8.258], [0.802, 9.751, 7.273], [1.444, 6.392, 9.581], [0.252, 5.694, 8.754], [4.373, 0.968, 5.694], [9.897, 6.681, 7.753], [2.63, 5.498, 5.811], [8.484, 7.151, 10.486], [3.447, 0.871, 8.696], [8.163, 1.697, 12.308], [0.373, 9.764, 9.845], [3.887, 0.79, 12.959], [8.053, 4.475, 11.482], [7.42, 2.819, 6.514], [1.883, 1.278, 8.512], [1.14, 5.227, 12.376], [0.444, 3.66, 5.704], [4.423, 2.023, 8.131], [1.805, 4.212, 6.436], [0.62, 0.262, 8.512], [6.083, 0.072, 11.948], [3.784, 10.035, 7.834], [9.432, 7.019, 6.213], [6.34, 7.835, 6.681], [3.99, 9.014, 11.547], [9.731, 4.782, 9.587], [7.084, 6.996, 9.629], [9.471, 7.752, 14.614], [8.34, 2.939, 5.106], [7.462, 1.465, 7.448], [2.888, 4.99, 15.869], [3.905, 0.723, 10.27], [2.344, 4.183, 12.082], [8.203, 4.327, 9.841], [5.958, 7.021, 14.196], [3.541, 6.37, 6.859], [8.438, 3.956, 7.19], [7.515, 0.28, 9.896], [2.795, 9.296, 5.536], [3.972, 1.241, 14.496], [5.598, 9.187, 6.116], [0.452, 0.615, 11.983], [0.24, 7.899, 5.67], [10.373, 9.728, 11.409], [7.865, 3.112, 21.876], [3.688, 2.615, 17.774], [4.957, 6.767, 19.497], [6.274, 3.121, 18.019], [7.865, 10.113, 21.876], [4.027, 1.358, 22.373], [9.957, 2.714, 14.397], [1.361, 6.607, 23.468], [7.909, 1.36, 23.833], [10.393, 6.609, 22.074], [10.392, 3.109, 22.076], [7.742, 3.111, 19.685], [2.656, 4.858, 23.844], [1.362, 3.107, 23.468], [9.298, 1.831, 20.161], [0.503, 7.865, 16.937], [9.011, 3.157, 17.943], [7.908, 4.86, 23.831], [6.616, 3.107, 23.463], [10.415, 6.588, 19.258], [9.279, 4.858, 22.36], [5.108, 1.387, 18.534], [2.636, 3.104, 16.309], [7.562, 9.826, 19.592], [0.215, 1.358, 23.889], [1.414, 7.286, 14.415], [6.297, 10.042, 17.861], [5.469, 1.357, 23.894], [7.803, 3.318, 15.253], [6.646, 7.974, 19.794], [1.362, 10.107, 23.469], [0.214, 4.859, 23.89], [2.615, 6.611, 21.887], [3.883, 5.247, 20.251], [0.337, 2.5, 19.011], [8.961, 4.701, 20.288], [6.36, 4.976, 17.122], [10.391, 10.108, 22.077], [3.854, 10.225, 17.96], [4.083, 1.159, 20.203], [5.14, 10.108, 22.081], [6.615, 6.607, 23.462], [2.656, 1.361, 23.845], [5.468, 8.357, 23.894], [2.233, 6.811, 16.388], [9.279, 1.358, 22.361], [1.425, 0.926, 19.135], [2.614, 3.112, 21.885], [7.866, 6.612, 21.875], [8.311, 6.542, 19.703], [1.255, 4.132, 19.534], [2.656, 8.36, 23.842], [4.028, 8.358, 22.371], [8.274, 5.368, 16.621], [1.805, 5.949, 19.934], [5.468, 4.858, 23.893], [7.908, 8.359, 23.83], [6.77, 1.253, 19.783], [2.783, 10.11, 19.729], [0.836, 1.383, 13.712], [0.214, 8.357, 23.89], [5.14, 3.108, 22.081], [9.081, 8.439, 20.291], [6.616, 10.107, 23.463], [9.279, 8.358, 22.36], [0.688, 2.858, 16.856], [9.225, 10.098, 18.461], [5.292, 6.6, 17.541], [5.14, 6.607, 22.079], [4.027, 4.857, 22.372], [2.614, 10.114, 21.886], [2.687, 6.59, 18.326], [5.024, 9.268, 16.556], [8.562, 7.589, 17.857], [9.449, 3.729, 16.163], [7.259, 7.019, 13.312], [1.333, 8.694, 19.659], [3.956, 8.361, 20.231], [0.397, 5.72, 13.911], [4.894, 4.259, 13.966], [3.48, 8.294, 16.173], [8.152, 3.369, 13.255], [10.304, 8.534, 18.63], [6.357, 3.538, 13.162], [0.549, 10.0, 14.5], [9.335, 6.968, 16.273], [2.654, 4.199, 10.448], [4.882, 0.233, 15.385], [5.705, 5.569, 15.03], [2.442, 1.353, 15.088], [6.742, 5.297, 19.171], [8.345, 6.293, 12.112], [9.147, 5.157, 13.478], [0.106, 5.321, 15.77], [4.732, 7.171, 13.13], [6.049, 8.187, 15.339]]}, "structure_after_r2SCAN": {"cell_angstrom": [10.5, 10.5, 29.0], "elements": "O O O O O O Si O Si Si Si O O O O O Si Si Si O O O O O O Si Si Si O O O Si O O O O Si O O O O Si O O O O Si Si O O Si Si O O Si O O O O O Si Si Si Si O O O Si O O O Si O O Hf O O Hf O Hf O O O Hf O Hf O O O O Hf O Hf Hf Hf Hf O O O O O O Hf O O O Hf O Hf O O O O Hf O O Hf Hf O O O Hf O O Hf O Hf O O O Hf Hf O O O Hf Hf O O O O Hf O O Ta O Ta O O O Ga Ga O Ta Ta O O Ga O O O O O Ga O O O O", "tags": "101110011011010001010010011000100001011110010000100011110011111001010101211122122221221112212111211211222111121122221212211221122111221221112221111111111111111111111111", "positions_angstrom": [[7.963, 2.745, 9.577], [5.072, 6.774, 6.404], [7.112, 5.375, 9.18], [4.517, 2.73, 14.786], [8.806, 9.7, 11.751], [7.881, 7.636, 6.067], [1.552, 8.604, 6.409], [6.06, 7.421, 10.729], [2.902, 5.572, 9.587], [4.148, 9.952, 6.242], [7.64, 0.284, 11.508], [3.974, 4.586, 12.526], [2.979, 3.093, 6.311], [2.116, 2.729, 12.671], [3.766, 5.393, 8.134], [9.77, 1.144, 8.498], [4.413, 2.364, 6.542], [4.63, 7.478, 11.463], [8.202, 1.289, 8.902], [3.717, 6.527, 10.587], [1.189, 4.68, 7.893], [5.832, 3.13, 6.234], [0.483, 8.491, 12.174], [2.469, 7.542, 7.274], [9.342, 5.638, 5.346], [0.518, 8.486, 13.817], [4.502, -0.014, 11.579], [9.357, 4.074, 5.792], [6.7, 7.83, 8.258], [0.802, 9.751, 7.273], [1.445, 6.376, 9.584], [0.252, 5.694, 8.754], [4.373, 0.968, 5.694], [9.897, 6.681, 7.753], [2.63, 5.498, 5.811], [8.538, 7.141, 10.405], [3.447, 0.871, 8.696], [8.162, 1.656, 12.25], [0.391, 9.751, 9.794], [3.891, 0.665, 12.936], [8.043, 4.458, 11.401], [7.42, 2.819, 6.514], [1.883, 1.278, 8.512], [1.389, 5.193, 12.306], [0.444, 3.66, 5.704], [4.423, 2.023, 8.131], [1.805, 4.212, 6.436], [0.62, 0.262, 8.512], [6.106, 0.005, 11.905], [3.784, 10.035, 7.834], [9.432, 7.019, 6.213], [6.34, 7.835, 6.681], [4.012, 8.969, 11.437], [9.746, 4.75, 9.564], [7.119, 6.976, 9.593], [9.688, 7.661, 14.336], [8.34, 2.939, 5.106], [7.462, 1.465, 7.448], [3.091, 5.04, 15.54], [3.918, 0.72, 10.26], [2.543, 4.121, 11.975], [8.205, 4.312, 9.775], [6.065, 7.063, 14.057], [3.541, 6.37, 6.859], [8.438, 3.956, 7.19], [7.551, 0.237, 9.872], [2.795, 9.296, 5.536], [4.113, 1.165, 14.457], [5.598, 9.187, 6.116], [0.445, 0.681, 11.893], [0.24, 7.899, 5.67], [10.408, 9.767, 11.346], [8.124, 3.351, 21.615], [3.92, 2.784, 17.563], [5.284, 7.068, 19.369], [6.477, 3.416, 17.795], [8.123, 10.352, 21.615], [4.285, 1.597, 22.112], [10.191, 2.716, 14.276], [1.62, 6.846, 23.207], [8.168, 1.599, 23.572], [10.652, 6.848, 21.813], [10.651, 3.348, 21.815], [7.945, 3.321, 19.465], [2.915, 5.097, 23.583], [1.62, 3.346, 23.208], [9.494, 1.993, 19.944], [0.714, 7.936, 16.626], [9.208, 3.302, 17.774], [8.167, 5.099, 23.57], [6.874, 3.346, 23.202], [10.677, 6.798, 19.01], [9.537, 5.097, 22.1], [5.36, 1.534, 18.244], [2.824, 3.168, 16.115], [7.869, 10.085, 19.338], [0.474, 1.597, 23.628], [1.642, 7.311, 14.157], [6.554, 10.177, 17.682], [5.728, 1.596, 23.633], [8.036, 3.269, 15.14], [6.962, 8.252, 19.651], [1.62, 10.346, 23.208], [0.473, 5.098, 23.629], [2.874, 6.85, 21.626], [4.165, 5.508, 19.994], [0.556, 2.73, 18.847], [9.191, 4.915, 20.016], [6.542, 5.268, 16.984], [10.65, 10.346, 21.816], [4.101, 10.346, 17.755], [4.362, 1.369, 19.926], [5.398, 10.347, 21.82], [6.874, 6.846, 23.201], [2.915, 1.6, 23.584], [5.727, 8.596, 23.633], [2.467, 6.904, 16.091], [9.538, 1.597, 22.1], [1.649, 1.173, 18.972], [2.872, 3.351, 21.624], [8.125, 6.851, 21.615], [8.594, 6.782, 19.474], [1.504, 4.371, 19.291], [2.915, 8.599, 23.582], [4.287, 8.596, 22.11], [8.413, 5.452, 16.379], [2.088, 6.174, 19.653], [5.727, 5.096, 23.633], [8.166, 8.598, 23.569], [7.008, 1.481, 19.497], [3.022, 10.352, 19.475], [1.031, 1.367, 13.613], [0.473, 8.596, 23.63], [5.398, 3.347, 21.82], [9.4, 8.679, 20.007], [6.874, 10.346, 23.202], [9.538, 8.597, 22.099], [0.886, 2.96, 16.718], [9.498, 10.273, 18.123], [5.625, 7.198, 17.37], [5.399, 6.846, 21.818], [4.285, 5.096, 22.111], [2.872, 10.353, 21.626], [2.935, 6.682, 17.995], [5.299, 9.184, 16.467], [8.785, 7.72, 17.593], [9.659, 3.779, 15.989], [7.357, 6.876, 13.206], [1.64, 8.886, 19.253], [4.196, 8.594, 20.003], [0.555, 5.748, 13.747], [4.968, 4.313, 13.932], [3.676, 8.408, 15.91], [8.264, 3.34, 13.157], [10.566, 8.71, 18.302], [6.505, 3.637, 13.203], [0.726, 9.97, 14.348], [9.543, 7.008, 16.056], [2.71, 4.135, 10.33], [5.119, 0.24, 15.298], [5.762, 5.679, 14.998], [2.589, 1.316, 15.073], [6.936, 5.614, 18.968], [8.462, 6.232, 12.002], [9.349, 5.093, 13.285], [0.284, 5.382, 15.606], [4.788, 7.164, 13.061], [6.284, 8.309, 15.065]]}, "run_times": ["melt and quench of 2 cells with the learned potential PET-MAD, 64 runs (168 atoms): 1,980 to 5,431 s each on 4 vCPUs (AMD EPYC, Intel Xeon).", "r²SCAN relaxation, 128 runs (168 atoms): 87 to 1,129 s each on 16 vCPUs (AMD EPYC, Intel Xeon).", "HSE06 single point, 4 runs (168 atoms): 411 to 964 s each on 16 vCPUs (AMD EPYC, Intel Xeon)."]}